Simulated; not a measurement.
{"formula": "YMn6As4", "space_group": "P-6m2", "property": "magnetic ground state among collinear orders", "method": {"name": "r²SCAN", "program": "dft", "known_error": "On metals of V to Ni other than oxides and halides in our tests, it told rightly whether a magnet has a net moment or is an antiferromagnet in 82 of 96, made strong magnets' net moments 14% too large on average, and gave moments to 13 of 22 that have no magnetic order. Its competing phases and elements may have used any of our builds. Put on one zero, their energies agreed within 0.13 meV per atom in nine of ten, but about one magnetic run in fifty ended in another state."}, "notes": ["The moments are spins alone, and a site's is that within a sphere whose radius is about 0.4 of its atom's shortest bond.", "A label such as Mn1 counts that element's sites, in the structure's order.", "The polarisation is averaged over about 0.1 eV.", "Moments that are too large can reverse the polarisation's sign, as they do in iron.", "In our tests r²SCAN made most magnetic metals' net moments too large, a few by over half. A weak moment can be several times too large, and even a large one may not be real.", "r²SCAN's large moments on Mn made several metals' volumes over 5% too large in our tests."], "caution": "Some of these results are doubtful; see the notes after them.", "values": {"magnetic_order": "ferrimagnetic", "kind_of_order_is_decided_in_this_method": true, "net_moment_μB_per_formula_unit": 0.77, "magnetisation_T": 0.048, "site_moments_μB": {"Mn1": [3.93, -3.81], "Mn2": [3.53, -3.47], "As2": [0.04, 0.01]}, "spin_polarisation_at_fermi_level_percent": 7, "list_of_orders": [{"order": "the ground state's order (spins opposed in 2/3 of the Mn2–Mn2 pairs at 2.71 Å, 2/3 of the Mn1–Mn1 pairs at 2.85 Å, 1/3 of the Mn1–Mn2 pairs at 2.94 Å and all at 4.56 Å)", "energy_meV_per_magnetic_atom": -120}, {"order": "spins opposed in 2/3 of the Mn2–Mn2 pairs at 2.71 Å, 2/3 of the Mn1–Mn1 pairs at 2.85 Å, 1/3 of the Mn1–Mn2 pairs at 2.94 Å and 2/3 at 4.56 Å", "energy_meV_per_magnetic_atom": -96}, {"order": "spins opposed in none of the Mn2–Mn2 pairs at 2.71 Å, none of the Mn1–Mn1 pairs at 2.85 Å, all of the Mn1–Mn2 pairs at 2.94 Å and all at 4.56 Å", "energy_meV_per_magnetic_atom": -72}, {"order": "parallel spins", "energy_meV_per_magnetic_atom": 0}]}, "structure": {"cell": {"a": 7.491, "c": 3.803}, "sites": [["Y", "1a", 0, 0, 0], ["Mn", "3j", 0.537, 0.463, 0], ["Mn", "3k", 0.2045, 0.7955, 0.5], ["As", "1c", "1/3", "2/3", 0], ["As", "3k", 0.8233, 0.1767, 0.5]], "relaxed_in": "r²SCAN", "starting_structure": "a calculated one from the Alexandria database"}, "ground_state": {"method": "r²SCAN", "program": "dft", "energy_above_hull_meV_per_atom": 59}, "notes_on_the_results": {"notes": ["By their coarse meshes of k-points, the list's energies can be several meV off.", "Spins are opposed in 2/3 of the Mn2–Mn2 pairs at 2.90 Å and in 2/3 of the Mn1–Mn1 pairs at 2.91 Å.", "This is the lowest state found from 14 collinear starts. The list's distances and energies, per Mn, are from rougher runs with fewer k-points, on the structure relaxed from parallel spins. With the two compared states relaxed and with the full k-points, this state lies 152 meV per Mn below parallel spins. The list leaves out further states, from −66 up.", "By our own fit to the orders' energies, the couplings compete. So a non-collinear order, which this search leaves out, is likely to be lower.", "In its magnetic order, a distortion shifts atoms by up to 0.06 Å, which is averaged out in the structure that is given."]}}